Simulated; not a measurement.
{"formula": "K2InNpO6", "space_group": "Fm-3m", "property": "effective masses", "method": {"name": "r²SCAN without spin–orbit coupling or phonons, as the bare bands' conductivity masses, averaged over each edge's carriers at 300 K", "program": "The DFT code and BoltzTraP2 26.3.1"}, "notes": ["The distance to the next band is the least at one k-point, among the states within 0.1 eV of the edge.", "Values are capped at 50 mₑ. A heavier mass is only rough, and the interpolation's noise can make it far too light.", "In reality an actinide's 5f bands are much changed by spin–orbit coupling and by correlation, which are left out, so the figures for any edge that is made of them are only a rough guide.", "The remaining notes are on the crystal's structure and ground state.", "Where empty 5f levels set the gap, that in r²SCAN can be far narrower than a hybrid functional's, and we haven't tested it against measurement.", "With spin–orbit coupling a gap in r²SCAN is usually too narrow, so it needn't be nearer the real one than the gap without."], "caution": "Some of these results are doubtful; see the notes after them.", "structure": {"cell": {"a": 8.348}, "sites": [["K", "8c", 0.25, 0.25, 0.25], ["In", "4a", 0, 0, 0], ["Np", "4b", 0.5, 0.5, 0.5], ["O", "24e", 0.2589, 0, 0]], "relaxed_in": "r²SCAN", "starting_structure": "a calculated one from the Alexandria database"}, "values": {"electron_mass_mₑ": "over 50", "electron_density_of_states_mass_mₑ": "over 50", "conduction_bottom_at": "Γ", "distance_to_the_next_conduction_band_eV": 0.87, "hole_mass_mₑ": 2.5, "hole_density_of_states_mass_mₑ": 17, "effective_density_of_valence_states_at_300_K_per_cm3": 1.7e+21, "valence_top_at": "L", "distance_to_the_next_valence_band_eV": 0.0}, "ground_state": {"method": "r²SCAN", "program": "dft", "energy_above_hull_meV_per_atom": 36, "magnetic_order": "none"}, "notes_on_the_results": {"notes": ["The conduction band comes within 0.02 eV of its bottom at L too.", "Electrons, whose edge lies at Γ: 2100 mₑ in all directions. Their band comes within 0.02 eV of that edge at L, where the gap counts as direct. Their density-of-states mass, with all bands and valleys, is 52 mₑ. At the edge's own wavevector, the next band lies 1.04 eV higher. Among the states within 0.1 eV of the edge, that vertical distance falls to about 0.87 eV.", "Two bands meet at the valence top, to within 5 meV.", "With spin–orbit coupling the conduction bottom is at X, so the electrons' masses may differ from these.", "The gap of these bands, 1.22 eV, is well under HSE06's with spin–orbit coupling, 2.43, so their edges may be other states than the real ones, or have other shapes."], "on_the_method": {"known_error": "We have no test on bands as narrow as its electrons', whose masses depend strongly on the functional, and whose real carriers often hop as small polarons."}}, "run_times": {"this_property": ["r²SCAN single point with band energies, 2 runs (10 atoms, 4×4×4 k-mesh): 9 s (bands at 20 k-points) and 24 s (bands at 124 k-points) on 4 vCPUs (Intel Xeon).", "r²SCAN single point with band energies, 3 runs (10 atoms, 4×4×4 k-mesh): from 8 s (bands at 320 k-points) to 11 s (bands at 213 k-points) on 16 vCPUs (Intel Xeon), summing to 27 s.", "BoltzTraP2, band interpolation and Boltzmann transport (10 atoms, 5 bands, 317 irreducible k-points): 8 s on 4 vCPUs (AMD EPYC).", "Together these used 9.9 vCPU-minutes."]}}